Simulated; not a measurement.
{"material": "BaTl2", "space_group": "P6_3/mmc (194)", "method": "Plane-wave PAW DFT in our DFT code, on a perfect, fully ordered crystal, which may really be disordered, or stable only at another pressure or temperature. The main method, r²SCAN, relaxed it at 0 K within its space group, and searched its primitive cell for a lower electronic or magnetic state. Its Fermi surface is in r²SCAN, PBEsol, LAK (the meta-GGA of Lebeda, Aschebrock and Kümmel), HSE06 and r²SCAN with spin–orbit coupling, all from that structure and any moments, with no further search. Spin–orbit coupling is left out unless it's named. The interpolated bands were cut into sheets at a row of energies, for a thermal mean at 295 K, and Chambers's formula was summed over the electrons' semiclassical orbits on them, without magnetic breakdown. Except in any section on phonons, the scattering isn't calculated. Every state is assumed to have either the same mean free path λ or the same relaxation time, whose size then cancels from the weak-field Hall coefficient. In r²SCAN, PBEsol, LAK and HSE06 the sheets are the program's coarser ones, since the run with the usual ones failed. The Hall tensors for assumed scattering in r²SCAN, PBEsol, LAK, HSE06 and r²SCAN with spin–orbit coupling, at 295 K, and any bands' parts of them, come instead from further runs, in which our own code summed the weak-field limit of Chambers's formula over the sheets' triangles, with no orbits. Those sheets were cut at the usual accuracy. In LAK and HSE06 that sum took a denser row of energies, since its terms change sharply with energy.", "definitions": "The Hall tensor R is that of E = (R B) × J, and is negative for electrons. Its mean is a third of its trace. The Hall density is 1/|eR|, from that mean, and counts the carriers only for a single round pocket. ρλ is the resistivity times an equal path, and its mean is that of the mean conductivity. The Hall mobility is the size of the mean R over the mean resistivity, so in an anisotropic metal it mixes directions. It's left out where the anisotropy is extreme, or puts it above the mobility for every choice of axes. The ballistic conductance is per area of the named plane. x lies along a, y in the plane of a and b, and z at right angles to both.", "tests": "Our tests, as shares of a Hall tensor's largest component (or of 0.5e-10 m³/C, if that is more), for assumed scattering: in the main method, finer meshes and sheets moved about 4,000 metals' tensors at 0 K by a median 0.3%, about one in 100 by over 10%, and the worst by 56%. Our own sum over the triangles stands in for the orbits where the usual sheets failed, where ρλ differs over tenfold between directions, or where the tensors at 0 and 295 K lie very far apart. In PBEsol, VASP with BoltzTraP2 repeated 131 cells of up to 8 atoms within a median 2.5% for equal paths and 5% for equal times, though a tenth were over about 20% off, and the worst 73%. The finer settings moved the mean transverse magnetoresistance at 100 T nm by a median 0.3% of itself and up to 20%, where it's over 0.001%. HSE06's k-mesh is twice as coarse as the others', and neither it nor the phonons' meshes were tested.", "lab_check": "Our Hall coefficients missed their lab check, which was fixed beforehand for equal paths. In 15 nonmagnetic compounds at room temperature, two of them silicides and none an aluminide, the main method's differed from the measured ones by a median 59%, with one sign wrong, and 5 of 14 elements' signs were wrong too. For equal times the compounds' differed by 57%, with no sign wrong. With the phonons' own scattering they differed by 39%, with no sign wrong, in the 14 that gave a value. Most of the measurements are of films or were read off figures, and three doubtful ones were left out. Other studies of three of our worst misses, which we looked for only afterwards, differ from those used by up to tenfold and lie nearer to ours, so these figures may overstate our errors up to twofold.", "doubts": ["Some of these results are doubtful; see the notes after them."], "with_the_phonons'_scattering": "Its phonons weren't calculated, so its stability is unchecked too.", "Hall_coefficient_at_295_K_for_assumed_scattering_1e-10_m3_C": {"r²SCAN": {"equal_mean_free_paths": {"field along a": -1.46, "field along c": 18.3, "mean": 5.12}, "equal_relaxation_times": {"field along a": -10.6, "field along c": -47.4, "mean": -22.9}}, "PBEsol": {"equal_mean_free_paths": {"field along a": -50.6, "field along c": -12.0, "mean": -37.7}, "equal_relaxation_times": {"field along a": -37.0, "field along c": -41.1, "mean": -38.3}}, "LAK": {"equal_mean_free_paths": {"field along a": 18.8, "field along c": 2.35, "mean": 13.3}, "equal_relaxation_times": {"field along a": -7.87, "field along c": -60.4, "mean": -25.4}}, "HSE06": {"equal_mean_free_paths": {"field along a": -14.4, "field along c": 15.3, "mean": -4.51}, "equal_relaxation_times": {"field along a": -15.8, "field along c": -56.4, "mean": -29.3}}, "r²SCAN with spin–orbit coupling": {"equal_mean_free_paths": {"field along a": -55.9, "field along c": -82.4, "mean": -64.7}, "equal_relaxation_times": {"field along a": -95.5, "field along c": -132.0, "mean": -108.0}}}, "its_mean_for_equal_paths": {"sign": "The methods disagree on its sign.", "range_across_methods_1e-10_m3_C": 78.0, "as_percent_of_their_mean_size": 310.0, "equal_times_give_the_opposite_sign_in": ["r²SCAN", "LAK"]}, "from_that_mean": {"PBEsol": {"sign": "as of electrons", "Hall_density_1e22_per_cm3": 0.165, "Hall_density_per_atom": 0.0573, "Hall_mobility_for_each_nm_of_path_cm2_V_s": 5.06}, "HSE06": {"sign": "as of electrons", "Hall_density_1e22_per_cm3": 1.38, "Hall_density_per_atom": 0.479, "Hall_mobility_for_each_nm_of_path_cm2_V_s": 0.407}, "r²SCAN with spin–orbit coupling": {"sign": "as of electrons", "Hall_density_1e22_per_cm3": 0.0964, "Hall_density_per_atom": 0.0334, "Hall_mobility_for_each_nm_of_path_cm2_V_s": 4.38}}, "by_band_in_r²SCAN_for_equal_paths": {"about": "The bands near the Fermi level, upwards in energy, but for those with next to no part. Two that a screw axis sticks together on a face of the zone count as one.", "bands": [{"percent_of_the_conductivity": 49.5, "part_of_the_mean_Hall_coefficient_1e-10_m3_C": 75.1}, {"percent_of_the_conductivity": 50.5, "part_of_the_mean_Hall_coefficient_1e-10_m3_C": -70.0}]}, "magnetoresistance": {"about": "The rise of the resistivity in a field, in % and to no finer than 0.001, for equal paths. It depends only on the field times the path. A mean is over fields and currents along x, y and z. These values have no lab check.", "transverse_mean": {"r²SCAN": {"100 T nm": 6.4, "1000 T nm": 140.0}, "PBEsol": {"100 T nm": 7.6, "1000 T nm": 180.0}, "LAK": {"100 T nm": 6.2, "1000 T nm": 130.0}, "HSE06": {"100 T nm": 7.5, "1000 T nm": 150.0}, "r²SCAN with spin–orbit coupling": {"100 T nm": 6.5, "1000 T nm": 210.0}}, "longitudinal_mean": {"r²SCAN": {"100 T nm": 2.2, "1000 T nm": 22.0}, "PBEsol": {"100 T nm": 2.5, "1000 T nm": 27.0}, "LAK": {"100 T nm": 2.1, "1000 T nm": 19.0}, "HSE06": {"100 T nm": 2.4, "1000 T nm": 22.0}, "r²SCAN with spin–orbit coupling": {"100 T nm": 1.7, "1000 T nm": 27.0}}, "in_r²SCAN_at_100_T_nm": {"field along x": {"current along x": 2.8, "current along y": 6.6, "current along z": 6.5}, "field along y": {"current along x": 6.6, "current along y": 2.9, "current along z": 6.5}, "field along z": {"current along x": 6.1, "current along y": 6.1, "current along z": 0.97}}}, "Fermi_surface": {"r²SCAN": {"rho_lambda_1e-16_ohm_m2": {"along a": 89.7, "along c": 156.0, "mean": 105.0}, "mean_speed_1e5_m_s": 6.87, "ballistic_conductance_1e15_S_m2": {"(0001)": 0.0536, "(10-10)": 0.0782, "(11-20)": 0.0786, "(10-11)": 0.0742}}, "PBEsol": {"rho_lambda_1e-16_ohm_m2": {"along a": 70.5, "along c": 84.1, "mean": 74.5}, "mean_speed_1e5_m_s": 5.9, "ballistic_conductance_1e15_S_m2": {"(0001)": 0.0906, "(10-10)": 0.103, "(11-20)": 0.103, "(10-11)": 0.102}}, "LAK": {"rho_lambda_1e-16_ohm_m2": {"along a": 100.0, "along c": 192.0, "mean": 119.0}, "mean_speed_1e5_m_s": 7.03, "ballistic_conductance_1e15_S_m2": {"(0001)": 0.0456, "(10-10)": 0.0697, "(11-20)": 0.0699, "(10-11)": 0.0654}}, "HSE06": {"rho_lambda_1e-16_ohm_m2": {"along a": 95.6, "along c": 164.0, "mean": 111.0}, "mean_speed_1e5_m_s": 7.46, "ballistic_conductance_1e15_S_m2": {"(0001)": 0.0513, "(10-10)": 0.0736, "(11-20)": 0.0739, "(10-11)": 0.0698}}, "r²SCAN with spin–orbit coupling": {"rho_lambda_1e-16_ohm_m2": {"along a": 134.0, "along c": 188.0, "mean": 148.0}, "mean_speed_1e5_m_s": 4.8, "ballistic_conductance_1e15_S_m2": {"(0001)": 0.0388, "(10-10)": 0.0531, "(11-20)": 0.0528, "(10-11)": 0.0526}}}, "at_0_K": {"Hall_coefficient_1e-10_m3_C": {"r²SCAN": {"equal_mean_free_paths": {"field along a": 70.8, "field along c": 67.5, "mean": 69.7}, "equal_relaxation_times": {"field along a": -11.4, "field along c": -34.3, "mean": -19.0}}, "PBEsol": {"equal_mean_free_paths": {"field along a": -42.0, "field along c": 15.8, "mean": -22.7}, "equal_relaxation_times": {"field along a": -29.0, "field along c": -28.7, "mean": -28.9}}, "LAK": {"equal_mean_free_paths": {"field along a": 5.07, "field along c": 163.0, "mean": 57.8}, "equal_relaxation_times": {"field along a": -19.7, "field along c": -31.4, "mean": -23.6}}, "HSE06": {"equal_mean_free_paths": {"field along a": 57.3, "field along c": 122.0, "mean": 78.7}, "equal_relaxation_times": {"field along a": -17.4, "field along c": -38.8, "mean": -24.5}}, "r²SCAN with spin–orbit coupling": {"equal_mean_free_paths": {"field along a": -51.9, "field along c": -97.8, "mean": -67.2}, "equal_relaxation_times": {"field along a": -87.1, "field along c": -139.0, "mean": -104.0}}}, "largest_change_of_a_component_with_finer_meshes_and_sheets_in_r²SCAN": {"equal_mean_free_paths": {"1e-10_m3_C": 0.93, "percent_of_the_largest_component": 1.3}, "equal_relaxation_times": {"1e-10_m3_C": 1.0, "percent_of_the_largest_component": 3.0}}}, "second_code": {"method": "VASP 6.6.1's PBEsol bands on the same structure, interpolated by BoltzTraP2 and summed at 295 K by our own code. That interpolation converges slowly where bands cross, so its values on a coarser mesh are given too.", "Hall_coefficient_1e-10_m3_C_from_1694_distinct_k_points": {"equal_mean_free_paths": {"field along a": -71.2, "field along c": -36.3, "mean": -59.5}, "equal_relaxation_times": {"field along a": -57.2, "field along c": -64.9, "mean": -59.8}}, "Hall_coefficient_1e-10_m3_C_from_819_distinct_k_points": {"equal_mean_free_paths": {"field along a": -78.1, "field along c": -51.8, "mean": -69.3}, "equal_relaxation_times": {"field along a": -67.5, "field along c": -81.9, "mean": -72.3}}, "largest_difference_from_dft's_PBEsol_as_percent_of_its_largest_component": {"equal_mean_free_paths": 48.0, "equal_relaxation_times": 58.0}}, "copper_calculated_likewise": {"Hall_coefficient_at_295_K_1e-10_m3_C": {"with_the_phonons'_scattering": {"r²SCAN": -0.399, "PBEsol": -0.389, "RPBE": -0.477}, "equal_mean_free_paths": {"r²SCAN": -0.357, "PBEsol": -0.358, "LAK": -0.35, "HSE06": -0.375}, "equal_relaxation_times": {"r²SCAN": -0.452, "PBEsol": -0.453, "LAK": -0.444, "HSE06": -0.472}}, "transverse_magnetoresistance_at_100_T_nm_percent": {"r²SCAN": 0.027, "PBEsol": 0.027, "LAK": 0.027, "HSE06": 0.028}}, "structure_in_r²SCAN": {"conventional_cell": {"lengths_A": [5.2924, 5.2924, 8.5647], "angles_deg": [90.0, 90.0, 120.0]}, "primitive_vectors_A": [[5.2924, 0.0, 0.0], [-2.6462, 4.5833, 0.0], [0.0, 0.0, 8.5647]], "fractional_sites": [["Ba", 0.0, 0.0, 0.25], ["Ba", 0.0, 0.0, 0.75], ["Tl", 0.3333, 0.6667, 0.0459], ["Tl", 0.6667, 0.3333, 0.5459], ["Tl", 0.6667, 0.3333, 0.9541], ["Tl", 0.3333, 0.6667, 0.4541]]}, "notes_on_the_results": {"doubts": ["The mean Hall coefficient's sign depends on the scattering: r²SCAN's for equal paths is the opposite of that for equal times, and so may be wrong.", "In r²SCAN its bands' parts of the mean Hall coefficient for equal paths nearly cancel, so unequal scattering could change even its sign.", "In r²SCAN the Hall tensor's terms change sharply with energy, which our row of energies may not resolve, so at 295 K it may be 10% off or more."]}, "run_times": ["r²SCAN relaxation of the crystal, with a search for lower electronic states, in our DFT code (6 atoms): 51 s on 32 vCPUs (AMD EPYC 9755).", "r²SCAN Fermi sheets at 295 K, with their orbits in a magnetic field, in our DFT code, in which at least one calculation stopped for want of memory: 61 s on 16 vCPUs (Intel Xeon).", "r²SCAN Fermi sheets at 295 K, with their orbits in a magnetic field, in our DFT code (6 atoms): 47 s on 16 vCPUs (AMD EPYC).", "r²SCAN Fermi sheets at 0 K, with their orbits in a magnetic field, in our DFT code, 2 runs (6 atoms): 23 to 28 s each on 16 vCPUs (AMD EPYC).", "PBEsol Fermi sheets at 295 K, with their orbits in a magnetic field, in our DFT code, in which at least one calculation stopped for want of memory: 19 s on 16 vCPUs (AMD EPYC).", "PBEsol Fermi sheets at 295 K, with their orbits in a magnetic field, in our DFT code (6 atoms): 56 s on 16 vCPUs (AMD EPYC).", "PBEsol Fermi sheets at 0 K, with their orbits in a magnetic field, in our DFT code (6 atoms): 25 s on 16 vCPUs (Intel Xeon).", "LAK Fermi sheets at 295 K, with their orbits in a magnetic field, in our DFT code, in which at least one calculation stopped for want of memory: 28 s on 16 vCPUs (Intel Xeon).", "LAK Fermi sheets at 295 K, with their orbits in a magnetic field, in our DFT code (6 atoms): 36 s on 16 vCPUs (AMD EPYC).", "LAK Fermi sheets at 0 K, with their orbits in a magnetic field, in our DFT code (6 atoms): 24 s on 16 vCPUs (Intel Xeon).", "HSE06 Fermi sheets at 295 K, with their orbits in a magnetic field, in our DFT code, in which at least one calculation stopped for want of memory: 36 s on 16 vCPUs (AMD EPYC).", "HSE06 Fermi sheets at 295 K, with their orbits in a magnetic field, in our DFT code (6 atoms): 91 s on 16 vCPUs (Intel Xeon).", "HSE06 Fermi sheets at 0 K, with their orbits in a magnetic field, in our DFT code (6 atoms): 26 s on 16 vCPUs (AMD EPYC).", "r²SCAN with spin–orbit coupling Fermi sheets at 295 K, with their orbits in a magnetic field, in our DFT code (6 atoms): 235 s on 16 vCPUs (Intel Xeon).", "r²SCAN with spin–orbit coupling Fermi sheets at 0 K, with their orbits in a magnetic field, in our DFT code (6 atoms): 77 s on 16 vCPUs (Intel Xeon).", "r²SCAN Fermi sheets at 295 K, for the sum over their triangles, in our DFT code (6 atoms): 380 s on 16 vCPUs (Intel Xeon).", "PBEsol Fermi sheets at 295 K, for the sum over their triangles, in our DFT code (6 atoms): 164 s on 16 vCPUs (AMD EPYC).", "LAK Fermi sheets at 295 K, for the sum over their triangles, in our DFT code, 2 runs (6 atoms): 317 to 337 s each on 16 vCPUs (Intel Xeon).", "HSE06 Fermi sheets at 295 K, for the sum over their triangles, in our DFT code, 2 runs (6 atoms): 180 to 722 s each on 16 vCPUs (AMD EPYC, Intel Xeon).", "r²SCAN with spin–orbit coupling Fermi sheets at 295 K, for the sum over their triangles, in our DFT code (6 atoms): 242 s on 16 vCPUs (AMD EPYC)."]}